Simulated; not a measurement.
{"formula": "HgGa2S4", "space_group": "I-4", "property": "relaxed structure and ground state", "method": {"name": "RPBE", "program": "dft", "in_general": "The crystal is relaxed with density functional theory in a plane-wave PAW code, using RPBE, a GGA functional, with spin. DFT starts from a learned potential's guess (PET-MAD or PET-OMat) where that lies near the starting structure, and from the starting structure too where the guess goes far. A few collinear magnetic orders are tried wherever a moment survives, and the relaxation keeps the starting symmetry unless such an order lowers it. All this is at 0 K, for perfectly ordered crystals, without zero-point energy, spin–orbit coupling, a Hubbard U or long-range dispersion forces."}, "values": {"volume_Å3_per_atom": 24.96, "density_g_per_cm3": 4.45, "formation_energy_eV_per_atom": -0.474, "band_gap_eV": 1.52, "least_direct_gap_eV": 1.52, "magnetic_order": "none"}, "structure": {"cell": {"a": 5.753, "c": 10.557}, "sites": [["Hg", "2a", 0, 0, 0], ["Ga", "2b", 0, 0, 0.5], ["Ga", "2c", 0, 0.5, 0.25], ["S", "8g", 0.2356, 0.2212, 0.634]], "relaxed_in": "RPBE", "starting_structure": "a measured one from the Crystallography Open Database", "before_relaxation": {"space_group": "I-4", "cell": {"a": 5.511, "c": 10.239}, "sites": [["Hg", "2a", 0, 0, 0], ["Ga", "2b", 0, 0, 0.5], ["Ga", "2c", 0, 0.5, 0.25], ["S", "8g", 0.2282, 0.2325, 0.6374]]}}, "measured": ["Measured at an unlisted temperature: a = 5.511 Å and c = 10.239 Å (Schwer and Krämer, Zeitschrift für Kristallographie 190, 103, 1990; COD 8104319). The relaxed volume is 12.4% larger. In the measured cell, the relaxed fractional coordinates put every atom within 0.09 Å of its measured place."], "notes_on_the_results": {"notes": ["Relaxed HgGa₂S₄: space group I-4, 7 atoms in the primitive cell, 24.96 Å³ per atom, 4.45 g/cm³", "Neighbours: Hg has 4 S at 2.62 Å [HgS₄ tetrahedron, angles 107 to 115°]. Ga1 has 4 S at 2.34 Å [GaS₄ tetrahedron, angles 105 to 112°]. Ga2 has 4 S at 2.33 Å [GaS₄ tetrahedron, angles 106 to 117°]. S has 2 Ga at 2.33 and 2.34 Å (114° apart) and 1 Hg at 2.62 Å. The shortest Hg–Ga distance is 3.90 Å and Ga–Ga 3.90 Å.", "Formation energy: −0.474 eV per atom, from fcc Hg (space group Fm-3m, not its usual form), α-Ga (space group Cmce) and orthorhombic S₈ (space group Fddd).", "Magnetism: no moments survive from a start with parallel spins.", "Band gap (RPBE): 1.52 eV, direct, at Γ."]}, "run_times": {"this_calculation": ["RPBE single point, 2 runs (7 atoms): 6 s (4×4×4 k-mesh, spin-polarised) and 9 s (245 k-points) on 4 vCPUs (AMD EPYC).", "RPBE relaxation (7 atoms, 4×4×4 k-mesh, 6 steps): 12 s on 4 vCPUs (AMD EPYC).", "RPBE single point with band energies, 2 runs (7 atoms, 4×4×4 k-mesh): 5 s (bands at 18 k-points) and 7 s (bands at 62 k-points) on 4 vCPUs (AMD EPYC).", "Together these used 2.6 vCPU-minutes."]}}